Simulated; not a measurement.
{"series": "Binding of C₂H₈N₂, to give Fe(III) with n × ethylenediamine, at a net charge of +3", "what_changes": "the number of ligands, n", "about": "These values are gathered from the members' own records, and the series may have further members that aren't given here. A pair of members is compared in the methods that have both. The methods disagree on it if two put it in opposite orders, each by more than any stated margin, and it's otherwise too close to tell if one is within that margin. Signs are counted likewise. A percentage is null where the mean size is within the margin. Agreement between methods doesn't show that they're right.", "quantities": [{"quantity": "log₁₀ K of binding, with 12 outer waters", "methods_and_checks": ["Single points in def2-TZVPD and SMD water, with any CCSD(T) in a local approximation (DLPNO) and near its basis limit, on B3LYP-D4's structures and vibrations of the lowest forms that a learned potential proposed, at 25 °C. Any CCSD(T) has ωB97M-V's outer waters. All methods share their arrangements, which scatter by about 6 kJ/mol a solute, so small differences between members may be chance. Against 553 binding constants that were measured, or follow from measured constants, ωB97M-V's values with 12 outer waters were 2.5 powers of ten off on average (50% of their mean size), with a mean error of +1.8. The other methods' average misses were: PBE0-D3(BJ) 3.3, r²SCAN-D4 2.9, CCSD(T) 2.5 (on 131). Between like-charged cases that differ only in the ion or the ligand, the 2741 changes were off by 67% of their measured mean size, and 92% of the 1754 of a power of ten or more had the right sign. Within one oxidation state, the 2708 changes were off by 67% of their measured mean size, and 92% of the 1736 of a power of ten or more had the right sign. The check of ωB97M-V, whose marks were 2 powers of ten, 50% and 85%, was missed."], "members": [{"member": "n = 1", "note": "[Fe(H₂O)₆]³⁺ + C₂H₈N₂ ⇌ [Fe(C₂H₉N₂)(OH)(H₂O)₄]³⁺ + H₂O. Its record lists a doubt.", "ωB97M-V": 9.6, "PBE0-D3(BJ)": 10.7, "r²SCAN-D4": 10.0}, {"member": "n = 2", "note": "[Fe(C₂H₉N₂)(OH)(H₂O)₄]³⁺ + C₂H₈N₂ ⇌ [Fe(C₂H₈N₂)₂(H₂O)₂]³⁺ + 3 H₂O. Its record lists a doubt.", "ωB97M-V": 9.9, "PBE0-D3(BJ)": 4.6, "r²SCAN-D4": 7.8}, {"member": "n = 3", "note": "[Fe(C₂H₈N₂)₂(H₂O)₂]³⁺ + C₂H₈N₂ ⇌ [Fe(C₂H₈N₂)₃]³⁺ + 2 H₂O. Its record lists a doubt.", "ωB97M-V": 12.6, "PBE0-D3(BJ)": 12.6, "r²SCAN-D4": 10.6}], "agreement": {"margin": 0.5, "all methods": {"on_each_member's_sign": {"agree": 3, "disagree": 0}, "on_each_pair's_order": {"agree": 2, "disagree": 0, "too_close_to_tell": 1}}, "PBE0-D3(BJ) against ωB97M-V": {"on_each_member's_sign": {"agree": 3, "disagree": 0}, "on_each_pair's_order": {"agree": 2, "disagree": 0, "too_close_to_tell": 1}, "mean_difference": -1.4, "mean_absolute_difference_as_percent_of_the_mean_size": 19.9, "mean_absolute_difference_in_changes_between_members_as_percent_of_their_mean_size": 213.3}, "r²SCAN-D4 against ωB97M-V": {"on_each_member's_sign": {"agree": 3, "disagree": 0}, "on_each_pair's_order": {"agree": 2, "disagree": 0, "too_close_to_tell": 1}, "mean_difference": -1.23, "mean_absolute_difference_as_percent_of_the_mean_size": 14.0, "mean_absolute_difference_in_changes_between_members_as_percent_of_their_mean_size": 83.3}}}, {"quantity": "log₁₀ K of binding, with no outer waters", "methods_and_checks": ["Single points in def2-TZVPD and SMD water, with any CCSD(T) in a local approximation (DLPNO) and near its basis limit, on B3LYP-D4's structures and vibrations of the lowest forms that a learned potential proposed, at 25 °C. Each species' form was chosen by ωB97M-V, allowing for outer waters, and so needn't be its lowest without them, or in another method. Against 553 binding constants that were measured, or follow from measured constants, ωB97M-V's values with no outer waters were 9.3 powers of ten off on average (185% of their mean size), with a mean error of +9.3. The other methods' average misses were: PBE0-D3(BJ) 10.0, r²SCAN-D4 10.1, LC-ωPBE-D3(BJ) 10.4, CCSD(T) 9.1 (on 188). Between like-charged cases that differ only in the ion or the ligand, the 2741 changes were off by 121% of their measured mean size, and 93% of the 1754 of a power of ten or more had the right sign. Within one oxidation state, the 2708 changes were off by 120% of their measured mean size, and 93% of the 1736 of a power of ten or more had the right sign. The check of ωB97M-V, whose marks were 2 powers of ten, 50% and 85%, was missed."], "members": [{"member": "n = 1", "note": "[Fe(H₂O)₆]³⁺ + C₂H₈N₂ ⇌ [Fe(C₂H₉N₂)(OH)(H₂O)₄]³⁺ + H₂O. Its record lists a doubt.", "ωB97M-V": 18.9, "PBE0-D3(BJ)": 20.8, "r²SCAN-D4": 20.9, "LC-ωPBE-D3(BJ)": 21.5}, {"member": "n = 2", "note": "[Fe(C₂H₉N₂)(OH)(H₂O)₄]³⁺ + C₂H₈N₂ ⇌ [Fe(C₂H₈N₂)₂(H₂O)₂]³⁺ + 3 H₂O. Its record lists a doubt.", "ωB97M-V": 10.9, "PBE0-D3(BJ)": 6.5, "r²SCAN-D4": 9.9, "LC-ωPBE-D3(BJ)": 16.4}, {"member": "n = 3", "note": "[Fe(C₂H₈N₂)₂(H₂O)₂]³⁺ + C₂H₈N₂ ⇌ [Fe(C₂H₈N₂)₃]³⁺ + 2 H₂O. Its record lists a doubt.", "ωB97M-V": 19.0, "PBE0-D3(BJ)": 20.5, "r²SCAN-D4": 19.2, "LC-ωPBE-D3(BJ)": 22.1}], "agreement": {"margin": 0.5, "all methods": {"on_each_member's_sign": {"agree": 3, "disagree": 0}, "on_each_pair's_order": {"agree": 2, "disagree": 1}}, "PBE0-D3(BJ) against ωB97M-V": {"on_each_member's_sign": {"agree": 3, "disagree": 0}, "on_each_pair's_order": {"agree": 2, "disagree": 0, "too_close_to_tell": 1}, "mean_difference": -0.333, "mean_absolute_difference_as_percent_of_the_mean_size": 16.0, "mean_absolute_difference_in_changes_between_members_as_percent_of_their_mean_size": 77.8}, "r²SCAN-D4 against ωB97M-V": {"on_each_member's_sign": {"agree": 3, "disagree": 0}, "on_each_pair's_order": {"agree": 2, "disagree": 0, "too_close_to_tell": 1}, "mean_difference": 0.4, "mean_absolute_difference_as_percent_of_the_mean_size": 6.6, "mean_absolute_difference_in_changes_between_members_as_percent_of_their_mean_size": 37.0}, "LC-ωPBE-D3(BJ) against ωB97M-V": {"on_each_member's_sign": {"agree": 3, "disagree": 0}, "on_each_pair's_order": {"agree": 2, "disagree": 0, "too_close_to_tell": 1}, "mean_difference": 3.73, "mean_absolute_difference_as_percent_of_the_mean_size": 23.0, "mean_absolute_difference_in_changes_between_members_as_percent_of_their_mean_size": 35.8}}}, {"quantity": "the product's shortest bond from the centre to that ligand, in Å", "methods_and_checks": ["B3LYP-D4 in C-PCM water, with no outer waters. Each species' form was chosen by ωB97M-V, allowing for outer waters, and so needn't be its lowest without them, or in another method."], "members": [{"member": "n = 1", "note": "In [Fe(C₂H₉N₂)(OH)(H₂O)₄]³⁺.", "B3LYP-D4": 2.143}, {"member": "n = 2", "note": "In [Fe(C₂H₈N₂)₂(H₂O)₂]³⁺.", "B3LYP-D4": 1.974}, {"member": "n = 3", "note": "In [Fe(C₂H₈N₂)₃]³⁺.", "B3LYP-D4": 2.011}]}]}